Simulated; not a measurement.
{"formula": "CoPd2Pt6", "space_group": "P-6m2", "property": "plasma frequency and Fermi velocity", "method": {"name": "r²SCAN", "program": "The DFT code and BoltzTraP2 26.3.1", "known_error": "In our tests on 28 metals, its plasma frequencies missed the measured ones by 13% in the median and were mostly too high, most of all in the magnets Fe and FeSn, at 1.7 and 2.6 times the measured."}, "notes": ["BoltzTraP2 interpolated the bands from 1224 irreducible k-points. The sums over the Fermi surface are at 300 K, without spin–orbit coupling. The plasma frequency is Drude's, unscreened. All electrons are taken to have one mean free path λ, which isn't calculated. Correlations that make electrons heavier are left out.", "These are the figures of the magnetic order that is given, and can change much with that order.", "The remaining notes are on the crystal's structure and ground state.", "r²SCAN puts the magnetic metals Cr, Fe and Co too low in energy beside many of their compounds, so one that has been made can seem unstable, most of all where that element is among its competing phases.", "r²SCAN can give a metal moments that are too large, or that the real one lacks, and can choose the wrong order."], "structure": {"cell": {"a": 2.725, "c": 21.004}, "sites": [["Co", "1a", 0, 0, 0], ["Pd", "2h", "1/3", "2/3", 0.3266], ["Pt", "2g", 0, 0, 0.2142], ["Pt", "2g", 0, 0, 0.4378], ["Pt", "2h", "1/3", "2/3", 0.0988]], "relaxed_in": "r²SCAN", "starting_structure": "a calculated one from the Alexandria database"}, "values": {"plasma_frequency_eV": 6.38, "rms_fermi_velocity_1e5_m_per_s": 4.66, "resistivity_times_mean_free_path_1e-16_ohm_m2": 6.71, "lowest_plasma_frequency_eV": 2.82, "highest_plasma_frequency_eV": 7.55, "resistivity_times_mean_free_path_along_best_axis_1e-16_ohm_m2": 4.87, "resistivity_times_mean_free_path_along_worst_axis_1e-16_ohm_m2": 27.1}, "ground_state": {"method": "r²SCAN", "program": "dft", "energy_above_hull_meV_per_atom": 73, "magnetic_order": "antiferromagnetic"}, "notes_on_the_results": {"notes": ["The plasma frequency is 7.55 eV in the ab plane and 2.82 along c, with a root mean square of 6.38. On their own k-mesh, these sums have 1.08 states per eV and atom at the Fermi level.", "The resistivity times λ is 4.87 × 10⁻¹⁶ Ω m² in the ab plane and 27.1 along c, with a harmonic mean of 6.71."]}, "run_times": {"this_property": ["r²SCAN single point with band energies, 21 runs (18 atoms, 648 k-points, spin-polarised): from 54 s (bands at 66 k-points) to 3.6 min (bands at 160 k-points) on 16 vCPUs, summing to 44 min.", "BoltzTraP2, band interpolation and Boltzmann transport, 5 runs (18 atoms, 80 bands): from 45 s (66 irreducible k-points) to 89 s (1,224 irreducible k-points) on 4 vCPUs (AMD EPYC), summing to 5.1 min.", "Together these used 12 vCPU-hours."]}}